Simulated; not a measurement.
{"formula": "GeS2", "space_group": "P2_1/c", "property": "relaxed structure and ground state", "method": {"name": "r²SCAN", "program": "VASP 6.6.1", "in_general": "The crystal is relaxed with density functional theory in VASP, a plane-wave PAW code, using r²SCAN, a meta-GGA functional, with spin. DFT starts from a learned potential's guess (PET-MAD or PET-OMat) where that lies near the starting structure, and from the starting structure too where the guess goes far. A few collinear magnetic orders are tried wherever a moment survives, and the relaxation keeps the starting symmetry unless such an order lowers it. All this is at 0 K, for perfectly ordered crystals, without zero-point energy, spin–orbit coupling, a Hubbard U or long-range dispersion forces. VASP gives the energies, forces and stresses, and our own optimiser moves the atoms and the cell, with the stress corrected for the finite cutoff."}, "structure": {"cell": {"a": 6.79, "b": 16.314, "c": 12.083, "beta": 91.14}, "sites": [["Ge", "4e", 0.1644, 0.1544, 0.28], ["Ge", "4e", 0.162, 0.6916, 0.7793], ["Ge", "4e", 0.3394, 0.1535, 0.7191], ["Ge", "4e", 0.3339, 0.5023, 0.7124], ["S", "4e", 0.0841, 0.1707, 0.6038], ["S", "4e", 0.1573, 0.6809, 0.214], ["S", "4e", 0.1637, 0.6063, 0.636], ["S", "4e", 0.2218, 0.0399, 0.376], ["S", "4e", 0.2744, 0.1117, 0.1161], ["S", "4e", 0.3373, 0.243, 0.8574], ["S", "4e", 0.3441, 0.0283, 0.7927], ["S", "4e", 0.4127, 0.671, 0.897]], "relaxed_in": "r²SCAN", "starting_structure": "a measured one from the Crystallography Open Database", "before_relaxation": {"space_group": "P2_1/c", "cell": {"a": 6.72, "b": 16.101, "c": 11.436, "beta": 90.88}, "sites": [["Ge", "4e", 0.157, 0.1531, 0.2787], ["Ge", "4e", 0.1734, 0.6927, 0.7777], ["Ge", "4e", 0.3286, 0.1514, 0.7202], ["Ge", "4e", 0.3396, 0.5026, 0.7057], ["S", "4e", 0.0728, 0.1681, 0.6], ["S", "4e", 0.1687, 0.6773, 0.2141], ["S", "4e", 0.1767, 0.6091, 0.6236], ["S", "4e", 0.221, 0.037, 0.3774], ["S", "4e", 0.2708, 0.1126, 0.1067], ["S", "4e", 0.3274, 0.2436, 0.8631], ["S", "4e", 0.3339, 0.0255, 0.7989], ["S", "4e", 0.4211, 0.6684, 0.902]]}}, "values": {"volume_Å3_per_atom": 27.88, "density_g_per_cm3": 2.72, "formation_energy_eV_per_atom": -0.399, "cohesive_energy_eV_per_atom": 3.64, "band_gap_eV": 2.71, "least_direct_gap_eV": 2.71, "magnetic_order": "none"}, "measured": ["Measured at an unlisted temperature: a = 6.720 Å, b = 16.101 Å, c = 11.436 Å and β = 90.88° (Dittmar and Schäfer, Acta Crystallographica B 31, 2060, 1975; COD 2106673). The relaxed volume is 8.2% larger. In the measured cell, the relaxed fractional coordinates put every atom within 0.18 Å of its measured place."], "notes_on_the_results": {"notes": ["Relaxed GeS₂: space group P2_1/c, 48 atoms in the primitive cell, 27.88 Å³ per atom, 2.72 g/cm³", "Neighbours: Ge1, Ge2, Ge3 and Ge4 have 4 S at 2.22 to 2.24 Å [GeS₄ tetrahedron, angles 98 to 116°]. S1, S2, S3, S4, S5, S6, S7 and S8 have 2 Ge at 2.22 to 2.24 Å (82 to 102° apart). The shortest Ge–Ge distance is 2.93 Å.", "The strongest bonds, judged by their lengths, form layers, and the shortest contact between those is S–S at 3.62 Å.", "DFT ends in this structure both from the starting structure and from a learned potential's guess.", "Formation energy: −0.399 eV per atom, from Ge (space group Fd-3m) and orthorhombic S₈ (space group Fddd).", "Magnetism: no moments survive from a start with parallel spins.", "Band gap (r²SCAN): 2.71 eV, direct, at Γ. The valence bands are as high at the zone-boundary point k = (0, 0, 0.5), to within 0.01 eV. Here k is in the reciprocal axes of the conventional cell."]}, "run_times": {"this_calculation": ["The learned potential PET-MAD, first guess at the structure, which DFT may not use (48 atoms): 14 s on 4 vCPUs (Intel Xeon).", "VASP, r²SCAN single point, 2 runs (48 atoms, spin-polarised, light settings): 6.9 min (4 k-points) and 14 min (6 k-points) on 16 vCPUs (AMD EPYC).", "The learned potential PET-OMat, finite-difference Hessian to precondition DFT's relaxation, 3 runs (48 atoms): 15 to 26 s each on 4 vCPUs (AMD EPYC), summing to 58 s.", "VASP, r²SCAN relaxation, 2 runs (48 atoms, 4 k-points): 40 min (8 steps) and 62 min (11 steps) on 16 vCPUs.", "VASP, r²SCAN relaxation (48 atoms, 16 k-points, 5 steps): 79 min on 32 vCPUs (AMD EPYC).", "VASP, r²SCAN single point with band energies (48 atoms, 8 k-points, bands at 37 k-points): 44 min on 16 vCPUs (AMD EPYC).", "Together these used 87 vCPU-hours."]}}